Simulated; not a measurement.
{"case": "Si in place of Ga at the interface of HfN(111) on GaN(0001)", "method": "The results below are calculated by density functional theory, and not measured. Each follows the name of its functional. The learned potential PET-MAD relaxed 61 starting structures. From its lowest and displacements of the best, r²SCAN in our DFT code (PAW, 500 eV, Gaussian smearing of 0.1 eV) relaxed 12 to 0.02 eV/Å on a shifted 4×4 k-mesh, and gave the listed sites' values on 8×8. The slab has a dipole correction. Its two ends are held, at the distance that PET-MAD's relaxation or else the clean cell gave, unless r²SCAN's stress across it was over 0.3 GPa and so reset that. HSE06, also in our DFT code, ran on the whole cell at r²SCAN's structures. Its value is its difference from r²SCAN on 5×5, added to r²SCAN's. Taking that on 4×4 instead moves the energies and shifts that are given by up to 0.01 eV. For 3 of HSE06's sites our DFT code warned that a state with a gap or unpaired electrons might lie lower, which wasn't pursued. Band edges are the bulk crystal's in the same functional, placed in the cell by the potential at its atoms. For the lower density, only each region's lowest site, and any undistorted rival of a distorted one, were relaxed again by r²SCAN in a wider cell, with spin where they had it and values on 3×3. The meshes leave a change of under about 0.03 eV between the densities unresolved. A site has spin only where a moment is given. Nothing has spin–orbit coupling.", "check_against_measurements": "Too few measurements were found to check this method on compounds: r²SCAN missed 5 measured shifts of the barrier, all but one by hydrogen at an unknown density, by 0.06 eV (root mean square), against 0.14 eV for guessing no change. At contacts on Si and Ge the same method failed its checks of both segregation energies and shifts. No measurement tested a segregation or partition energy at a contact on a compound, which site is lowest, the barriers themselves, or any value in HSE06 or at the lower density.", "numerical_checks": "In 24 cases at contacts, r²SCAN single points in VASP came within 0.08 eV of our DFT code's for one segregation energy each and any shift, and a finer k-mesh moved those by up to 0.04 eV. A longer search found no lower site for that energy but for a form of Se in Si that only a dense sheet can take. A slab thinner by a fifth moved four dopants' energies at one contact by up to 0.07 eV from the semiconductor's interior and 0.13 eV from the metal's.", "limits": "This is one ordered interface at 0 K, with one dopant atom in each cell. It has no steps, dislocations, vacancies, clusters or second phases, which can dominate a real sample, and nothing tests whether so much of the dopant would dissolve.", "interface": "Calculated figures here are r²SCAN's, unless another method is named. HfN (rock salt, space group Fm-3m, with a = 4.53 Å before straining) is laid with its (111) face on GaN(0001), and its [−1 0 1] direction along the semiconductor's [1 1 −2 0]. The semiconductor has r²SCAN's own lattice, and the contact is strained to fit it, by −0.5% both along that direction and across it. That leaves it under a mean compression of 1.7 GPa, which a relaxed film lacks. That stress raises a dopant's energy inside the contact by about 0.05 eV for each 5 Å³ that it adds, and does the opposite for one that shrinks the crystal. This orientation was picked because it fits a small cell, and needn't be the one in which a real film grows. The GaN ends in a plane of 4 Ga. The next plane has 4 N, and the one over it 4 Hf. The bonds from the semiconductor to the contact, up to 1.2 times the sum of the covalent radii, are 4 Ga–N of 1.93 Å. The slab has 24 Å of the semiconductor under 16 Å of the contact. The contact's far face is held on the strained crystal's sites, and is bare. Hydrogen closes 3 of the 4 bonds of the semiconductor's far face, and lone pairs fill the rest. A thick or doped crystal would screen the semiconductor's polarisation, but this slab doesn't, so an electron's energy falls by 0.031 eV for each Å of depth. The learned potential PET-MAD searched over where the contact begins and how the two lie, and r²SCAN relaxed 3 of its lowest structures. The lowest of those was taken, with chemical potentials in the middle of their range. Short anneals with that potential then found no lower arrangement of the same atoms. The search may have missed a lower structure, and kept only abrupt ones, so any mixing or further reaction of the two crystals is left out. The structure wasn't compared with a measured one.", "definitions": "The segregation energy is that of the cell with Si on the lowest site found at the interface, less that with it on the lowest found in one side's interior, both in place of Ga. It is negative where the dopant prefers the interface, which reaches from about 3.8 Å under the boundary to 4.0 Å over it. The boundary is the height at which GaN, below, meets HfN. The energies in sites count from that lowest site at the interface. Every cell is neutral and has one dopant, so in an interior too the dopants form a sheet. Its carriers can pass to the other side, 1 to 2 nm away, so that reference isn't a bulk crystal's at a set Fermi level. The shift is the doped cell's barrier for electrons less the clean cell's, from the electrostatic potential at the deep atoms of each side, so that it includes any band bending in the first 1 to 2 nm. The barrier for holes changes by as much the other way. A barrier lies between the Fermi level and a band edge of bulk GaN, and is negative where the Fermi level is in that band. Si was also tried in place of Hf, with DFT only where the potential put that near the lowest. Sites that replace different atoms are compared at the chemical potentials that the crystals GaN and HfN set. It wasn't tried in place of N or as an interstitial, where it may lie lower.", "warnings": ["Some of these results are doubtful; see the notes after them."], "dopant_density_in_1e14_per_cm2": 2.85, "segregation_energy_eV": {"from the interior of GaN": {"r2SCAN": -1.11, "HSE06": -1.24}}, "electron_barrier_shift_eV": {"r2SCAN": null, "HSE06": null}, "lowest_site_at_the_interface": {"relaxed_in": "r2SCAN", "place": "the first atomic layer of GaN", "sort": "in place of Ga", "height_over_the_boundary_A": -0.9, "neighbours": "4 N at 1.71 to 1.82 Å", "replaces_atom": 65}, "barriers_eV": {"r2SCAN": {"clean": {"for electrons": 0.44, "for holes": 1.91}}, "HSE06": {"clean": {"for electrons": 0.72, "for holes": 2.48}}}, "at_a_lower_density_in_r2SCAN": {"dopant_density_in_1e14_per_cm2": 0.71, "segregation_energy_eV": {"from the interior of GaN": -0.75}, "electron_barrier_shift_eV": -0.08, "neighbours_at_the_interface": "4 N at 1.73 to 1.79 Å"}, "sites": [{"relaxed_in": "r2SCAN", "place": "the interior of GaN", "sort": "in place of Ga", "height_over_the_boundary_A": -13.9, "neighbours": "4 N at 1.78 to 1.80 Å", "replaces_atom": 36, "counts_as_the_interface": false, "energy_eV": {"r2SCAN": 1.11, "HSE06": 1.24}, "raises_the_upper_ends_levels_against_the_lowers_by_eV": {"r2SCAN": 0.54}}, {"relaxed_in": "r2SCAN", "place": "the fifth atomic layer of GaN", "sort": "in place of Ga", "height_over_the_boundary_A": -6.1, "neighbours": "4 N at 1.76 to 1.81 Å", "replaces_atom": 62, "counts_as_the_interface": false, "energy_eV": {"r2SCAN": 0.79}, "raises_the_upper_ends_levels_against_the_lowers_by_eV": {"r2SCAN": 0.34}}, {"relaxed_in": "r2SCAN", "place": "the third atomic layer of GaN", "sort": "in place of Ga", "height_over_the_boundary_A": -3.6, "neighbours": "4 N at 1.75 to 1.81 Å", "replaces_atom": 60, "counts_as_the_interface": true, "energy_eV": {"r2SCAN": 0.54, "HSE06": 0.59}, "electron_barrier_shift_eV": {"r2SCAN": null, "HSE06": null}}, {"relaxed_in": "r2SCAN", "place": "the first atomic layer of GaN", "sort": "in place of Ga", "height_over_the_boundary_A": -0.9, "neighbours": "4 N at 1.71 to 1.82 Å", "replaces_atom": 65, "counts_as_the_interface": true, "energy_eV": {"r2SCAN": 0.0, "HSE06": 0.0}, "electron_barrier_shift_eV": {"r2SCAN": null, "HSE06": null}}], "change_in_an_electrons_potential_energy": {"about": "In r²SCAN, with the dopant on that lowest site: the median over the other atoms in slices of 4 Å, against the deep atoms of GaN.", "height_over_the_boundary_A": [-25, -22, -18, -14, -10, -6, -2, 2, 6, 10, 14, 17], "eV": [0.11, 0.08, 0.01, -0.09, -0.23, -0.43, -0.59, 0.15, 0.28, 0.28, 0.29, 0.29]}, "why_null": ["For r²SCAN's shift, HSE06's shift and a shift in sites: the doped cell has a partly filled band or bent bands, so that the shift depends on where it's read."], "structures": {"about": "Cartesian positions in Å, both relaxed in r²SCAN. The doped one has the lowest site at the interface, and began from PET-MAD's relaxed structure. Atoms count from 1.", "cell": [[6.3657, 0.0, 0.0], [-3.1829, 5.5129, 0.0], [0.0, 0.0, 55.61]], "boundary_z": 32.42, "held_atoms": [1, 2, 9, 10, 17, 18, 25, 26, 33, 34, 35, 110, 111, 118, 119, 126, 127, 134, 135], "clean": ["Ga 3.108 5.467 8.100", "N 1.583 4.586 7.464", "Ga 3.172 5.505 13.302", "N 3.180 5.509 10.058", "Ga 1.582 4.587 10.696", "N 1.582 4.587 12.649", "N 3.173 5.506 15.248", "Ga 1.582 4.588 15.897", "Ga 4.766 2.748 8.144", "N 3.172 1.829 7.519", "Ga 4.765 2.750 13.305", "N 4.765 2.749 10.062", "Ga 3.165 1.825 10.714", "N 3.174 1.831 12.657", "N 4.765 2.750 15.250", "Ga 3.173 1.831 15.896", "Ga 0.058 5.467 8.100", "N -1.600 4.588 7.519", "Ga -0.007 5.505 13.302", "N -0.015 5.509 10.058", "Ga -1.600 4.597 10.714", "N -1.601 4.586 12.657", "N -0.009 5.506 15.248", "Ga -1.601 4.588 15.896", "Ga 1.583 2.825 8.100", "N -0.007 1.829 7.519", "Ga 1.582 2.752 13.302", "N 1.583 2.742 10.058", "Ga 0.000 1.825 10.714", "N -0.010 1.831 12.657", "N 1.582 2.750 15.248", "Ga -0.009 1.831 15.896", "H 3.190 1.838 6.500", "H -1.600 4.568 6.500", "H -0.024 1.838 6.500", "Ga 3.173 5.507 18.490", "N 1.582 4.588 17.842", "Ga 3.172 5.508 23.676", "N 3.173 5.508 20.436", "Ga 1.581 4.589 21.083", "N 1.581 4.589 23.029", "Ga 4.764 2.751 18.489", "N 3.173 1.832 17.842", "Ga 4.764 2.752 23.676", "N 4.764 2.751 20.435", "Ga 3.173 1.832 21.083", "N 3.172 1.833 23.029", "Ga -0.010 5.507 18.490", "N -1.601 4.588 17.842", "Ga -0.011 5.508 23.676", "N -0.010 5.508 20.436", "Ga -1.602 4.589 21.083", "N -1.602 4.589 23.029", "Ga 1.582 2.751 18.490", "N -0.010 1.832 17.842", "Ga 1.581 2.752 23.676", "N 1.581 2.751 20.436", "Ga -0.010 1.832 21.083", "N -0.011 1.833 23.029", "Ga 3.171 5.510 28.863", "N 3.172 5.509 25.622", "Ga 1.580 4.590 26.270", "N 1.580 4.591 28.215", "N 3.171 5.510 30.808", "Ga 1.579 4.591 31.453", "Ga 4.763 2.753 28.863", "N 4.763 2.752 25.622", "Ga 3.172 1.834 26.270", "N 3.171 1.834 28.215", "N 4.762 2.754 30.808", "Ga 3.171 1.835 31.453", "Ga -0.012 5.510 28.863", "N -0.011 5.509 25.622", "Ga -1.602 4.590 26.270", "N -1.603 4.591 28.215", "N -0.012 5.510 30.808", "Ga -1.604 4.591 31.453", "Ga 1.580 2.753 28.863", "N 1.580 2.752 25.622", "Ga -0.011 1.834 26.270", "N -0.012 1.834 28.215", "N 1.579 2.754 30.808", "Ga -0.012 1.835 31.453", "N 1.575 4.594 33.386", "Hf 1.569 0.922 34.443", "N 3.166 0.000 35.801", "Hf -0.018 1.839 37.149", "N 1.575 0.919 38.447", "N 3.166 1.838 33.386", "Hf -0.022 3.679 34.444", "N 1.575 2.757 35.801", "Hf -1.609 4.595 37.149", "N -0.016 3.675 38.447", "N -1.608 4.594 33.386", "Hf 4.752 0.922 34.443", "N 6.349 0.000 35.801", "Hf 3.165 1.839 37.149", "N 4.758 0.919 38.447", "N -0.016 1.838 33.386", "Hf 3.160 3.679 34.444", "N 4.758 2.757 35.801", "Hf 1.574 4.595 37.149", "N 3.166 3.676 38.447", "Hf 4.758 2.757 39.747", "N -0.017 1.838 41.056", "Hf 3.167 3.675 42.375", "N 4.759 2.757 43.712", "Hf 1.580 4.592 45.010", "N 3.164 3.678 46.249", "Hf 3.164 0.003 47.798", "N 1.572 4.597 49.110", "Hf 6.349 0.000 39.747", "N -1.608 4.595 41.056", "Hf 4.759 0.919 42.376", "N 6.350 0.000 43.712", "Hf 3.172 1.835 45.010", "N 4.755 0.921 46.249", "Hf 1.572 2.759 47.798", "N 3.163 1.841 49.110", "Hf 1.575 2.757 39.747", "N 3.166 1.838 41.056", "Hf -0.016 3.675 42.376", "N 1.576 2.757 43.712", "Hf -1.603 4.592 45.010", "N -0.019 3.678 46.249", "Hf 6.347 0.003 47.798", "N -1.611 4.597 49.110", "Hf 3.166 0.000 39.747", "N 1.575 4.595 41.056", "Hf 1.576 0.919 42.376", "N 3.167 0.000 43.712", "Hf -0.011 1.835 45.010", "N 1.572 0.921 46.249", "Hf 4.755 2.759 47.798", "N -0.019 1.841 49.110"], "doped": ["Ga 3.108 5.467 8.130", "N 1.583 4.586 7.493", "Ga 3.174 5.508 13.333", "N 3.182 5.511 10.091", "Ga 1.584 4.588 10.727", "N 1.584 4.591 12.685", "N 3.176 5.511 15.286", "Ga 1.585 4.593 15.929", "Ga 4.766 2.748 8.174", "N 3.172 1.829 7.548", "Ga 4.767 2.753 13.336", "N 4.767 2.751 10.095", "Ga 3.167 1.827 10.745", "N 3.177 1.835 12.693", "N 4.768 2.755 15.287", "Ga 3.176 1.836 15.928", "Ga 0.058 5.467 8.130", "N -1.600 4.588 7.548", "Ga -0.005 5.508 13.333", "N -0.014 5.511 10.091", "Ga -1.599 4.598 10.745", "N -1.598 4.590 12.693", "N -0.006 5.511 15.286", "Ga -1.598 4.593 15.928", "Ga 1.583 2.825 8.130", "N -0.007 1.829 7.548", "Ga 1.585 2.755 13.334", "N 1.584 2.743 10.091", "Ga 0.001 1.827 10.745", "N -0.008 1.835 12.693", "N 1.585 2.755 15.286", "Ga -0.006 1.836 15.928", "H 3.190 1.838 6.530", "H -1.600 4.568 6.530", "H -0.024 1.838 6.530", "Ga 3.176 5.513 18.522", "N 1.585 4.594 17.882", "Ga 3.176 5.518 23.705", "N 3.176 5.515 20.476", "Ga 1.584 4.597 21.115", "N 1.583 4.598 23.071", "Ga 4.768 2.757 18.520", "N 3.176 1.838 17.881", "Ga 4.766 2.760 23.713", "N 4.767 2.759 20.474", "Ga 3.176 1.841 21.114", "N 3.176 1.842 23.070", "Ga -0.007 5.513 18.522", "N -1.598 4.595 17.881", "Ga -0.010 5.518 23.705", "N -0.007 5.515 20.476", "Ga -1.599 4.596 21.114", "N -1.600 4.596 23.070", "Ga 1.585 2.757 18.522", "N -0.006 1.838 17.881", "Ga 1.583 2.759 23.705", "N 1.584 2.759 20.476", "Ga -0.008 1.841 21.114", "N -0.010 1.842 23.070", "Ga 3.152 5.509 28.893", "N 3.175 5.519 25.660", "Ga 1.581 4.599 26.280", "N 1.579 4.600 28.223", "N 3.052 5.452 30.864", "Si 1.575 4.600 31.504", "Ga 4.761 2.762 28.890", "N 4.764 2.761 25.675", "Ga 3.169 1.841 26.306", "N 3.162 1.839 28.269", "N 4.758 2.762 30.815", "Ga 3.189 1.856 31.512", "Ga 0.004 5.509 28.893", "N -0.013 5.519 25.660", "Ga -1.602 4.603 26.306", "N -1.604 4.609 28.269", "N 0.098 5.453 30.863", "Ga -1.608 4.575 31.512", "Ga 1.578 2.782 28.893", "N 1.581 2.758 25.660", "Ga -0.007 1.841 26.306", "N -0.005 1.839 28.269", "N 1.576 2.894 30.863", "Ga -0.038 1.856 31.512", "N 1.572 4.600 33.219", "Hf 1.568 0.926 34.468", "N 3.167 0.003 35.788", "Hf -0.022 1.844 37.116", "N 1.572 0.923 38.445", "N 3.158 1.840 33.381", "Hf -0.027 3.680 34.471", "N 1.572 2.767 35.786", "Hf -1.614 4.598 37.117", "N -0.021 3.680 38.440", "N -1.612 4.605 33.381", "Hf 4.752 0.931 34.471", "N 6.341 0.002 35.786", "Hf 3.162 1.845 37.117", "N 4.754 0.924 38.440", "N -0.016 1.841 33.381", "Hf 3.163 3.680 34.471", "N 4.755 2.761 35.782", "Hf 1.570 4.600 37.130", "N 3.163 3.680 38.439", "Hf 4.755 2.760 39.744", "N -0.017 1.840 41.050", "Hf 3.166 3.678 42.371", "N 4.755 2.760 43.706", "Hf 1.578 4.594 45.010", "N 3.164 3.678 46.248", "Hf 3.164 0.003 47.798", "N 1.572 4.597 49.110", "Hf 6.345 0.003 39.747", "N -1.609 4.597 41.050", "Hf 4.759 0.920 42.369", "N 6.348 0.002 43.708", "Hf 3.169 1.837 45.010", "N 4.756 0.921 46.248", "Hf 1.572 2.759 47.798", "N 3.163 1.841 49.110", "Hf 1.572 2.762 39.747", "N 3.165 1.840 41.050", "Hf -0.016 3.676 42.369", "N 1.575 2.759 43.708", "Hf -1.605 4.594 45.010", "N -0.018 3.678 46.248", "Hf 6.347 0.003 47.798", "N -1.611 4.597 49.110", "Hf 3.165 0.003 39.745", "N 1.573 4.597 41.049", "Hf 1.574 0.921 42.367", "N 3.165 0.003 43.709", "Hf -0.013 1.837 45.007", "N 1.574 0.921 46.250", "Hf 4.755 2.759 47.798", "N -0.019 1.841 49.110"]}, "notes_on_the_results": {"warnings": ["The clean cell has a built-in field, so its band edges are followed to the boundary, and in r²SCAN its barriers change by 0.03 eV for each Å by which that is placed differently.", "In r²SCAN a site about halfway to the interior of GaN differs from the like site there by −0.32 eV, so that reference depends on its depth or its neighbours.", "In r²SCAN the segregation energy from GaN changes by +0.36 eV at the lower density, so the main value isn't a lone dopant's."]}, "run_times": ["r²SCAN relaxation in our DFT code, 17 runs (135 atoms): 242 to 1,141 s each on 16 vCPUs (AMD EPYC).", "search of the dopant's sites with the learned potential PET-MAD (135 atoms): 166 s on 16 vCPUs (Intel Xeon).", "r²SCAN single point in our DFT code, 16 runs (135 atoms): 172 to 810 s each on 16 vCPUs (AMD EPYC).", "HSE06 single point in our DFT code, 4 runs (135 atoms): 494 to 1,433 s each on 60 vCPUs (AMD EPYC, Intel Xeon).", "HSE06 single point in our DFT code, 4 runs (135 atoms): 597 to 885 s each on 32 vCPUs (AMD EPYC).", "run in our DFT code that needed a larger machine (135 atoms): 1,139 s on 60 vCPUs (Intel Xeon).", "r²SCAN relaxation in our DFT code, 3 runs (540 atoms): 317 to 1,645 s each on 60 vCPUs (AMD EPYC, Intel Xeon).", "r²SCAN single point in our DFT code, 3 runs (540 atoms): 342 to 1,287 s each on 60 vCPUs (Intel Xeon).", "r²SCAN band edges of a bulk crystal in our DFT code, 2 runs (4 atoms): 7 to 9 s each on 16 vCPUs (AMD EPYC).", "HSE06 band edges of a bulk crystal in our DFT code (4 atoms): 11 s on 16 vCPUs (AMD EPYC)."]}